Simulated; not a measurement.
{"formula": "Y2Sc", "space_group": "R3m", "property": "a calculation that gave no result", "of": {"calculation": "magnetocrystalline anisotropy", "settings": {"functional": "r2SCAN", "self-consistent": false}}, "method": {"name": "magnetocrystalline anisotropy, for the crystal as relaxed in r²SCAN", "program": "dft"}, "notes": ["The remaining notes are on the crystal's structure and ground state.", "r²SCAN can give a metal moments that are too large, or that the real one lacks, and can choose the wrong order."], "structure": {"cell": {"a": 3.527, "c": 25.473}, "sites": [["Y", "3a", 0, 0, 0], ["Y", "3a", 0, 0, 0.2163], ["Sc", "3a", 0, 0, 0.4421]], "relaxed_in": "r²SCAN", "starting_structure": "a calculated one, made by putting other elements into a structure from the Materials Project or the Crystallography Open Database and relaxing it with the learned potential PET-OMat"}, "ground_state": {"method": "r²SCAN", "program": "dft", "energy_above_hull_meV_per_atom": 53, "magnetic_order": "ferrimagnetic"}, "notes_on_the_results": {"notes": ["The anisotropy is not settled, since the spins' response to spin–orbit coupling could not be solved.", "The remaining notes are on the crystal's structure and ground state.", "Another structure of this formula, one from Alexandria in space group C2/m, lies 20 meV per atom below the crystal."]}, "run_times": {"this_calculation": ["r²SCAN single point with force-theorem magnetic anisotropy, stopped by an error (3 atoms, 512 k-points, spin-polarised): 22 s on 16 vCPUs (Intel Xeon)."]}}